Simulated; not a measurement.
{"formula": "LiH2AsO4", "space_group": "Pna2_1", "property": "piezoelectric response", "method": {"name": "r²SCAN, from the Berry phases and stresses of strained cells, the Born charges and the vibrations at Γ, at 0 K", "program": "dft", "known_error": "In our tests of r²SCAN on three crystals like wurtzite, d₃₃ was 2 to 20% from the measured one, and a soft crystal's coefficients, or those whose electrons' and atoms' parts largely cancel, can be much further off."}, "notes": ["The H nuclei's zero-point motion is left out, and can change the response greatly where a hydrogen bond is short or a group of atoms turns easily.", "The coefficients are the independent ones of one domain, in Voigt's notation, with x along a and y in the plane of a and b. e is for a held strain, and d for a free crystal. Both change sign in the inverted crystal.", "The remaining notes are on the crystal's structure and ground state.", "The gap in r²SCAN is typically 20 to 30% too narrow, by our tests."], "structure": {"cell": {"a": 6.401, "b": 7.711, "c": 7.308}, "sites": [["Li", "4a", 0.0182, 0.2148, 0], ["H", "4a", 0.016, 0.8786, 0.0574], ["H", "4a", 0.0168, 0.3633, 0.3276], ["As", "4a", 0.1976, 0.5799, 0.1739], ["O", "4a", 0.0596, 0.0114, 0.5971], ["O", "4a", 0.0785, 0.3808, 0.2001], ["O", "4a", 0.0778, 0.691, 0.0097], ["O", "4a", 0.2191, 0.6864, 0.3694]], "relaxed_in": "r²SCAN", "starting_structure": "a measured one from the Crystallography Open Database"}, "values": {"largest_longitudinal_e_C_per_m2": 0.47, "largest_longitudinal_d_pC_per_N": 9.1, "largest_shear_d_pC_per_N": 13.1, "size_of_hydrostatic_d_pC_per_N": 5.9, "largest_longitudinal_g_mV_m_per_N": 181, "largest_thickness_coupling_k2_percent": 6.9, "largest_shear_thickness_coupling_k2_percent": 6.2, "largest_clamped_film_e31f_C_per_m2": 0.24, "largest_harvesting_figure_GPa": 1.2, "e_C_per_m2": {"e15": -0.22, "e24": 0.03, "e31": -0.23, "e32": 0.05, "e33": -0.47}, "d_pC_per_N": {"d15": -13.1, "d24": 1.4, "d31": -3.2, "d32": 5.9, "d33": -8.6}, "elastic_constants_GPa": {"C11": 43.6, "C12": 26.1, "C13": 28.3, "C22": 59.6, "C23": 26.0, "C33": 61.4, "C44": 19.8, "C55": 16.8, "C66": 19.5}}, "ground_state": {"method": "r²SCAN", "program": "dft", "energy_above_hull_meV_per_atom": 5, "magnetic_order": "none"}, "notes_on_the_results": {"notes": ["The longitudinal e is largest in size along c, at −0.47 C/m². Of that, −0.09 comes from the electrons with the atoms held, and −0.38 from the atoms' shifts, to which the vibration at 2598 cm⁻¹ (93% H, by kinetic energy) gives −0.29.", "A plate's most nearly longitudinal thickness vibration has a coupling k² of up to 6.9%, with the plate's normal along c. Along it, the static permittivity with the cell held is 5.4, and the stiffness against stretching is 61 GPa. A shear thickness vibration's k² is up to 6.2%, with the normal along a. Its motion is along (x, y, z) = (0.00, 0.00, 1.00), with an e of 0.22 C/m² in size and a stiffness at zero field of 16.8 GPa. The static permittivity along that normal is 4.9.", "In a film that its substrate holds in the plane, the transverse coefficient e₃₁,f, which is the charge on its faces for a stretch in the plane, is up to 0.24 C/m² in size, with the film's normal along c. With that normal, e₃₁,f is +0.24 C/m² for a stretch along (x, y, z) = (0.00, 1.00, 0.00), against −0.01 for one across that. Of the +0.24, −0.04 comes from the electrons with the atoms held, and +0.28 from the atoms' shifts, to which the vibration at 2598 cm⁻¹ (93% H, by kinetic energy) gives +0.25. The harvesting figure e₃₁,f²/ε is up to 1.2 GPa, with the normal along c, where the film's relative permittivity is 5.8.", "In size, the largest longitudinal d is 9.1 pC/N, along (x, y, z) = (0.54, 0.00, 0.84). The largest voltage coefficient g of a plate with electrodes on its faces, which is d over the free crystal's permittivity, both along its normal, is 181 mV m/N, along (x, y, z) = (0.61, 0.00, 0.80). The largest shear coefficient of any cut is 13.1 pC/N in size, with the field along a, and the shear in a plane that contains the field. The hydrostatic coefficient, which is the polarisation that an equal pressure on all sides gives, is 5.9 pC/N in size. For a field along the polar axis, in whichever sense gives the larger result, the least of the three principal strain coefficients is −5.9 pC/N."]}, "run_times": {"this_property": ["r²SCAN DFPT Γ-point phonons, permittivity and Born charges with their ground state (32 atoms, 36 k-points, further k-points of its own for the field's response): 87 s on 16 vCPUs (AMD EPYC).", "r²SCAN single point with Berry-phase polarisation (32 atoms, 4×4×4 k-mesh): 30 s on 4 vCPUs (AMD EPYC).", "r²SCAN single point with Berry-phase polarisation, 6 runs (32 atoms, 4×4×4 k-mesh): 7 to 21 s each on 16 vCPUs (AMD EPYC), summing to 79 s.", "Together these used 46 vCPU-minutes."]}}